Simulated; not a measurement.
{"series": "Guests put into the same voids of amorphous Ni₅₀Ta₅₀, in which only the guest changes", "guest": "Ru", "host": "amorphous Ni₅₀Ta₅₀", "what": "One extra Ru atom, put in turn into each cell's roomiest void and the roomiest that lies 4.5 Å or more from that, and the lowest way that was found out of the place in which it comes to rest. That can be the site of a host atom, which it has pushed away. These are single hops, often uphill or with neighbours moving too, and not a path across the film.", "method": "Plane-wave PAW DFT in our DFT code, in neutral cells at the host's own lattice, with a Gaussian smearing of 0.1 eV and no vibrational terms. r²SCAN relaxed the atoms to about 0.025 eV/Å, and ran climbing-image elastic bands to 0.06, at the one k-point (¼, ¼, ¼) and without the program's default test that a top has only one unstable direction. Its energies are single points with a search for lower electronic states, on a shifted 2×2×2 mesh, with a smooth cutoff centred on 510 eV, and are extrapolated to no smearing. PBEsol and RPBE have the same structures, scaled to the host's volume in that functional, with no relaxation or search of their own, so a very low barrier can come out negative. They start from r²SCAN's state, or for a foreign guest from V to Ni afresh, with a moment on it.", "search": "The learned potential PET-MAD-S 1.6 let the guest fall, up to six times, to any lower state that it found within 2 Å or behind a barrier under 0.3 eV. It then pulled it in up to 16 directions until it rested in a well 2 Å or more away, and relaxed up to six of those paths. r²SCAN ran up to four of the lowest. From r²SCAN's start, another learned potential then made bands to up to 32 points around the guest, and r²SCAN ran up to three of the lowest. Where r²SCAN met a lower start, both searches proposed again from there, for up to six rounds in all. r²SCAN's lowest band from the last start that moves the guest 1.8 Å or more is given, with any that ends in a well preferred. In 2 of the voids a like guest's result pointed to a much lower path or site, so its path, or its whole structure with this guest in its place, was tried too, with more rounds from any lower start. ", "definitions": "The solution energy is the cell's with the guest, less the host's and that of an atom of the guest's element. Where the host relaxed to a lower state once the guest was taken out, that state is the reference (host_settled_by_eV). The barrier is the path's top over its start, and the top over the element is the sum of those two. Any settling of the glass along the path counts in its top and end. An element's reference is its crystal, relaxed in each functional: hexagonal close-packed Ru. A rate is (kT/h) exp(−barrier/kT), with that prefactor assumed, for a guest that is already at the start. It ignores the hop back, and so is no rate of diffusion. Neighbours lie within 0.45 Å of the sum of the two covalent radii. Charges and volumes are Bader's, and are null where the program warned of unstable basins at or beside the guest, and for Be, whose charges proved erratic. Moments are Hirshfeld's, and in a host that is otherwise no magnet a small one on the cell alone may be an artefact. atoms_near lists those within 3.6 Å of the guest, by their x, y and z from it in Å. band is at the one k-point, and gives each image's distance of the guest from its start in Å, and its energy in eV. Of the other bands, an unfinished one was usually stopped as too high, so its top is no saddle, and one to no well ends under 0.05 eV below its top. band's_warnings are the program's own codes. estimated_change_at_a_relaxed_volume_eV comes from the pressures and the bulk modulus, and isn't included in any value.", "lab_check": "This missed its check. In 16 scored cases in glasses of metals alone, the main method's mean barrier was on average 48% from the measured activation energy of diffusion (Hahn et al., 1987; Dörner and Mehrer, 1991; Sharma et al., 1994; Faupel et al., 2003; Rigoni et al., 2024), and too low in all, where our mark was 20%. So these single hops' barriers and rates shouldn't be taken for those of long-range diffusion. Changes between guests in one glass were off by a mean of 0.18 eV, or 65% of their measured size, and 8 of the 8 over 0.3 eV had the right sign. Ag's mean barrier in CuZr was 32% over a doubtful measurement that we had set aside beforehand. No solution energy was checked.", "known_errors": "Sites differ, so in nitrides and carbides a case's mean solution energy has a standard error of about 0.24 eV (34% of its typical size), and its mean barrier one of 0.23 eV (18%). In other hosts those are 0.16 eV (26%) and 0.18 eV (16%). A missed path leaves a barrier too high, and a missed site leaves a solution energy too high and usually its barrier too low. A settling of the glass that no run exposed counts as binding, and leaves a solution energy too low. The later rounds of the search lowered the first round's top by over 0.1 eV in 161 of 791 voids. In 5% of hops the motion across the top is chiefly the host's, so the barrier of the guest's own step may differ. In 15 cases, a search twice as hard from another seed moved 90 solution energies by a mean of 0.24 eV (31% of their mean size): 22 down and 14 up by over 0.1 eV, and at worst by 2.0. It moved 88 barriers by a mean of 0.29 eV (22% of their mean size): 22 down and 24 up by over 0.1 eV, and at worst by 2.5. It moved those 15 cases' mean barriers by a mean of 0.16 eV (12% of their mean size). Going from the one k-point to the mesh moved 1309 barriers of voids and vacancies by a mean of 0.05 eV (5% of their mean size), and a 3×3×3 mesh then moved 16 voids' barriers by a mean of 0.02 eV (1% of their mean size). VASP's r²SCAN, on the same structures, differed from 23 barriers by a mean of 0.005 eV (0.5% of their mean size). The test of a top's order left 13 voids' barriers unchanged, 12 of them in metallic glasses. Three more, in trial cells of nitrides, gave no comparison, as the repeat found a lower start. No larger cell was tried.", "the_host": {"cells": "3 periodic cells with no surface, chosen from four or five for a low energy and no strong Bragg peak, though so small a cell can be partly ordered or demixed. Learned potentials quenched them from the melt (NEP89, under 1 GPa, at about 2 and 8 K/ps). The learned PET-MAD-S 1.6 annealed each briefly and kept whichever of 450 or more local disturbances, swaps of unlike atoms among them, lowered it, and r²SCAN relaxed it to about zero stress. Such a glass can still settle further, and a deposited film can be more porous, less pure or crystalline.", "atoms_in_a_cell": {"Ni": 50, "Ta": 50}, "in_r²SCAN_without_spin": {"density_g_cm3": 13.91, "one_cell's_rough_bulk_modulus_GPa": 230, "states_at_the_Fermi_level_per_eV_and_atom": 0.83, "mean_Bader_charges_e": {"Ni": -0.81, "Ta": 0.81}}}, "over_the_voids": {"solution_energy_eV": {"count": 6, "r²SCAN's_range": [-0.62, 0.41], "r²SCAN's_standard_error": 0.15, "methods'_agreement_beyond_0.05_eV": {"on_each_member's_sign": {"agree": 6, "disagree": 0}, "on_each_pair's_order": {"agree": 13, "disagree": 0, "too_close_to_tell": 2}}}, "barrier_eV": {"count": 6, "r²SCAN's_range": [0.73, 2.48], "r²SCAN's_standard_error": 0.26, "methods'_agreement_beyond_0.05_eV": {"on_each_member's_sign": {"agree": 6, "disagree": 0}, "on_each_pair's_order": {"agree": 14, "disagree": 0, "too_close_to_tell": 1}}}, "top_over_the_element_eV": {"count": 6, "r²SCAN's_range": [0.85, 1.86], "r²SCAN's_standard_error": 0.15, "methods'_agreement_beyond_0.05_eV": {"on_each_member's_sign": {"agree": 6, "disagree": 0}, "on_each_pair's_order": {"agree": 10, "disagree": 0, "too_close_to_tell": 5}}}}, "voids": [{"cell": 1, "took_the_site_of_a_host_atom": "Ni", "solution_energy_eV": {"r²SCAN": 0.41, "PBEsol": 0.47, "RPBE": 0.41}, "barrier_eV": {"r²SCAN": 1.23, "PBEsol": 1.26, "RPBE": 1.18}, "top_over_the_element_eV": {"r²SCAN": 1.64, "PBEsol": 1.73}, "end_over_start_eV": {"r²SCAN": 0.04, "PBEsol": 0.0, "RPBE": 0.04}, "log10_of_the_hop's_rate_per_s": {"100 °C": {"r²SCAN": -3.7, "PBEsol": -4.1, "RPBE": -3.0, "spread": 1.1}, "400 °C": {"r²SCAN": 4.0, "PBEsol": 3.7, "RPBE": 4.3, "spread": 0.6}}, "in_r²SCAN": {"start's_distance_from_the_void_Å": 1.2, "at_the_start": {"neighbours": {"Ni": {"count": 5, "shortest_Å": 2.43, "mean_Å": 2.64}, "Ta": {"count": 7, "shortest_Å": 2.49, "mean_Å": 2.8}}, "charge_e": -1.04, "volume_Å³": 17.1, "moment_μB": 0.0}, "host_atoms_displaced_over_1_Å_at_the_start": {"Ni": 2}, "rise_in_the_cell's_pressure_on_insertion_GPa": 2.2, "estimated_change_at_a_relaxed_volume_eV": {"solution_energy": -0.09, "barrier": -0.06}, "at_the_top": {"neighbours": {"Ni": {"count": 4, "shortest_Å": 2.35, "mean_Å": 2.52}, "Ta": {"count": 6, "shortest_Å": 2.42, "mean_Å": 2.67}}, "charge_e": -1.1, "volume_Å³": 16.9, "moment_μB": 0.0}, "moving_most_across_the_top": "the guest", "at_the_end": {"neighbours": {"Ni": {"count": 5, "shortest_Å": 2.48, "mean_Å": 2.58}, "Ta": {"count": 8, "shortest_Å": 2.47, "mean_Å": 3.01}}, "charge_e": -0.82, "volume_Å³": 16.5, "moment_μB": 0.0}, "jump_Å": 2.89, "neighbours_left_behind": 6, "other_atoms_that_moved_over_1_Å": ["Ni 1.8", "Ta 1.4"], "band": [[0.0, 0.0], [0.2, 0.08], [0.6, 0.39], [1.1, 0.68], [1.5, 0.97], [1.8], [2.2, 0.89], [2.5, 0.51], [2.8, 0.01], [2.9, -0.14]], "other_bands'_tops_eV": ["1.02", "1.11", "1.25 (unfinished)", "1.38 (unfinished)", "1.61 (unfinished)"], "moved_with_spin": false, "rise_in_the_cell's_pressure_from_start_to_top_GPa": 0.6}}, {"cell": 1, "took_the_site_of_a_host_atom": "Ni", "solution_energy_eV": {"r²SCAN": 0.12, "PBEsol": 0.19, "RPBE": 0.18}, "barrier_eV": {"r²SCAN": 0.73, "PBEsol": 0.7, "RPBE": 0.63}, "top_over_the_element_eV": {"r²SCAN": 0.85, "PBEsol": 0.89, "RPBE": 0.81}, "end_over_start_eV": {"r²SCAN": 0.38, "PBEsol": 0.33, "RPBE": 0.3}, "log10_of_the_hop's_rate_per_s": {"100 °C": {"r²SCAN": 3.0, "PBEsol": 3.4, "RPBE": 4.4, "spread": 1.4}, "400 °C": {"r²SCAN": 7.7, "PBEsol": 7.9, "RPBE": 8.4, "spread": 0.7}}, "in_r²SCAN": {"start's_distance_from_the_void_Å": 1.0, "at_the_start": {"neighbours": {"Ni": {"count": 6, "shortest_Å": 2.43, "mean_Å": 2.78}, "Ta": {"count": 7, "shortest_Å": 2.5, "mean_Å": 2.83}}, "charge_e": -1.07, "volume_Å³": 17.7, "moment_μB": 0.0}, "host_atoms_displaced_over_1_Å_at_the_start": {"Ni": 2}, "rise_in_the_cell's_pressure_on_insertion_GPa": 2.04, "estimated_change_at_a_relaxed_volume_eV": {"solution_energy": -0.08, "barrier": -0.02}, "at_the_top": {"neighbours": {"Ni": {"count": 4, "shortest_Å": 2.5, "mean_Å": 2.67}, "Ta": {"count": 7, "shortest_Å": 2.38, "mean_Å": 2.81}}, "charge_e": -1.04, "volume_Å³": 17.6, "moment_μB": 0.0, "atoms_near": "Ta -0.40 1.77 1.55; Ni 1.14 -1.03 1.98; Ta 1.39 0.03 -2.12; Ta 0.92 -2.30 -0.60; Ta -2.29 0.81 -0.91; Ni -1.49 -1.47 -1.57; Ni 2.63 -0.31 0.34; Ni -2.61 -0.85 0.87; Ta -0.87 -2.40 1.86; Ta 0.06 2.75 -1.57; Ta 2.18 2.39 0.33; Ni -0.98 0.75 -3.10; Ni 1.94 1.21 2.58"}, "moving_most_across_the_top": "the guest", "at_the_end": {"neighbours": {"Ni": {"count": 4, "shortest_Å": 2.62, "mean_Å": 2.68}, "Ta": {"count": 6, "shortest_Å": 2.43, "mean_Å": 2.65}}, "charge_e": -1.12, "volume_Å³": 17.7, "moment_μB": 0.0}, "jump_Å": 2.52, "neighbours_left_behind": 7, "other_atoms_that_moved_over_1_Å": ["Ta 1.4", "Ta 1.4", "Ni 1.4", "Ni 1.1"], "band": [[0.0, 0.0], [0.2, 0.13], [0.4, 0.28], [0.7, 0.26], [1.0, 0.17], [1.2, 0.15], [1.4, 0.46], [1.6, 0.52], [2.0, 0.67], [2.3, 0.47], [2.5, 0.35]], "other_bands'_tops_eV": ["0.67", "1.76 (unfinished)", "1.89 (unfinished)", "1.98 (unfinished)", "2.24 (unfinished)"], "moved_with_spin": false, "rise_in_the_cell's_pressure_from_start_to_top_GPa": 0.2}}, {"cell": 2, "took_the_site_of_a_host_atom": "Ta", "solution_energy_eV": {"r²SCAN": -0.42, "PBEsol": -0.32, "RPBE": -0.28}, "end_over_start_eV": {"PBEsol": 0.23, "RPBE": 0.21}, "log10_of_the_hop's_rate_per_s": {"100 °C": {"r²SCAN": -14.3, "PBEsol": -12.4, "RPBE": -9.0, "spread": 5.3}, "400 °C": {"r²SCAN": -1.9, "PBEsol": -0.9, "RPBE": 1.0, "spread": 2.9}}, "in_r²SCAN": {"start's_distance_from_the_void_Å": 1.6, "at_the_start": {"neighbours": {"Ni": {"count": 4, "shortest_Å": 2.71, "mean_Å": 2.81}, "Ta": {"count": 8, "shortest_Å": 2.49, "mean_Å": 2.84}}, "charge_e": -1.15, "volume_Å³": 18.8, "moment_μB": 0.0}, "host_atoms_displaced_over_1_Å_at_the_start": {"Ni": 2, "Ta": 2}, "rise_in_the_cell's_pressure_on_insertion_GPa": 2.1, "estimated_change_at_a_relaxed_volume_eV": {"solution_energy": -0.09, "barrier": -0.05}, "at_the_top": {"neighbours": {"Ni": {"count": 3, "shortest_Å": 2.46, "mean_Å": 2.61}, "Ta": {"count": 7, "shortest_Å": 2.45, "mean_Å": 2.78}}, "charge_e": -1.16, "volume_Å³": 18.3, "moment_μB": 0.0}, "moving_most_across_the_top": "Ni, 3.9 Å from the guest", "at_the_end": {"neighbours": {"Ni": {"count": 6, "shortest_Å": 2.37, "mean_Å": 2.63}, "Ta": {"count": 7, "shortest_Å": 2.48, "mean_Å": 2.93}}, "charge_e": -0.81, "volume_Å³": 16.9, "moment_μB": 0.0}, "jump_Å": 3.18, "neighbours_left_behind": 8, "other_atoms_that_moved_over_1_Å": ["Ni 2.9", "Ta 2.0", "Ni 1.2"], "band": [[0.0, 0.0], [0.5, 0.29], [0.8, 0.27], [1.3, 0.99], [1.7, 1.31], [1.8, 1.05], [2.0, 1.86], [2.1, 2.02], [2.4, 1.92], [3.0, 1.1], [3.2, 0.32]], "other_bands'_tops_eV": ["2.30 (unfinished)", "2.61 (unfinished)", "2.62 (unfinished)", "2.88 (unfinished)"], "moved_with_spin": false, "rise_in_the_cell's_pressure_from_start_to_top_GPa": 0.57}}, {"cell": 2, "took_the_site_of_a_host_atom": "Ni", "solution_energy_eV": {"r²SCAN": -0.24, "PBEsol": -0.12, "RPBE": -0.11}, "log10_of_the_hop's_rate_per_s": {"100 °C": {"r²SCAN": -10.6, "PBEsol": -10.3, "RPBE": -6.6, "spread": 4.0}, "400 °C": {"r²SCAN": 0.1, "PBEsol": 0.3, "RPBE": 2.4, "spread": 2.3}}, "in_r²SCAN": {"start's_distance_from_the_void_Å": 1.5, "at_the_start": {"neighbours": {"Ni": {"count": 4, "shortest_Å": 2.48, "mean_Å": 2.69}, "Ta": {"count": 7, "shortest_Å": 2.49, "mean_Å": 2.75}}, "charge_e": -1.16, "volume_Å³": 18.3, "moment_μB": 0.0}, "host_atoms_displaced_over_1_Å_at_the_start": {"Ni": 1, "Ta": 1}, "rise_in_the_cell's_pressure_on_insertion_GPa": 2.09, "estimated_change_at_a_relaxed_volume_eV": {"solution_energy": -0.08, "barrier": -0.08}, "at_the_top": {"neighbours": {"Ni": {"count": 3, "shortest_Å": 2.64, "mean_Å": 2.77}, "Ta": {"count": 7, "shortest_Å": 2.35, "mean_Å": 2.78}}, "charge_e": -1.1, "volume_Å³": 18.2, "moment_μB": 0.0}, "moving_most_across_the_top": "the guest", "at_the_end": {"neighbours": {"Ni": {"count": 3, "shortest_Å": 2.36, "mean_Å": 2.63}, "Ta": {"count": 8, "shortest_Å": 2.35, "mean_Å": 2.76}}, "charge_e": -1.27, "volume_Å³": 17.7, "moment_μB": 0.0}, "jump_Å": 2.9, "neighbours_left_behind": 6, "other_atoms_that_moved_over_1_Å": ["Ni 2.3", "Ta 1.0"], "band": [[0.0, 0.0], [1.0, 1.16], [1.7, 1.17], [1.9, 0.82], [1.9, 0.6], [1.9, 0.35], [1.9, 0.35], [1.9, 0.51], [2.0, 0.74], [2.5, 1.65], [2.9, 0.95]], "other_bands'_tops_eV": ["1.65", "2.01 (unfinished)", "2.80 (unfinished)"], "moved_with_spin": false, "rise_in_the_cell's_pressure_from_start_to_top_GPa": 0.79}}, {"cell": 3, "took_the_site_of_a_host_atom": "Ni", "solution_energy_eV": {"r²SCAN": -0.62, "PBEsol": -0.44, "RPBE": -0.55}, "barrier_eV": {"r²SCAN": 2.48, "PBEsol": 2.39, "RPBE": 2.15}, "top_over_the_element_eV": {"r²SCAN": 1.86, "PBEsol": 1.95, "RPBE": 1.6}, "end_over_start_eV": {"r²SCAN": 2.43, "PBEsol": 2.29, "RPBE": 2.01}, "log10_of_the_hop's_rate_per_s": {"100 °C": {"r²SCAN": -20.7, "PBEsol": -19.4, "RPBE": -16.2, "spread": 4.5}, "400 °C": {"r²SCAN": -5.5, "PBEsol": -4.8, "RPBE": -3.0, "spread": 2.5}}, "in_r²SCAN": {"start's_distance_from_the_void_Å": 1.9, "at_the_start": {"neighbours": {"Ni": {"count": 5, "shortest_Å": 2.48, "mean_Å": 2.57}, "Ta": {"count": 7, "shortest_Å": 2.55, "mean_Å": 2.85}}, "charge_e": -0.94, "volume_Å³": 17.2, "moment_μB": 0.0}, "host_atoms_displaced_over_1_Å_at_the_start": {"Ni": 2}, "rise_in_the_cell's_pressure_on_insertion_GPa": 2.36, "estimated_change_at_a_relaxed_volume_eV": {"solution_energy": -0.11, "barrier": -0.07}, "at_the_top": {"neighbours": {"Ni": {"count": 4, "shortest_Å": 2.35, "mean_Å": 2.62}, "Ta": {"count": 8, "shortest_Å": 2.41, "mean_Å": 2.94}}, "volume_Å³": 17.8, "moment_μB": 0.0}, "moving_most_across_the_top": "Ni, 2.4 Å from the guest", "at_the_end": {"neighbours": {"Ni": {"count": 6, "shortest_Å": 2.58, "mean_Å": 2.73}, "Ta": {"count": 6, "shortest_Å": 2.46, "mean_Å": 2.62}}, "charge_e": -1.05, "volume_Å³": 16.5, "moment_μB": 0.0}, "jump_Å": 2.44, "neighbours_left_behind": 6, "other_atoms_that_moved_over_1_Å": ["Ni 2.7", "Ni 1.2", "Ta 1.2", "Ni 1.1"], "band": [[0.0, 0.0], [0.1, 0.59], [0.8, 1.62], [1.4, 2.41], [1.5, 2.17], [1.6, 1.72], [1.6, 1.64], [1.8, 1.74], [2.3, 2.11], [2.4, 2.27], [2.4, 2.34]], "band's_warnings": ["neb_end_point"], "other_bands'_tops_eV": ["2.45", "2.67 (unfinished)", "2.86 (unfinished)", "2.87 (unfinished)", "4.26 (unfinished)"], "moved_with_spin": false, "rise_in_the_cell's_pressure_from_start_to_top_GPa": 0.64}}, {"cell": 3, "took_the_site_of_a_host_atom": "Ni", "solution_energy_eV": {"r²SCAN": -0.27, "PBEsol": -0.17, "RPBE": -0.27}, "barrier_eV": {"r²SCAN": 2.03, "PBEsol": 1.99, "RPBE": 1.88}, "top_over_the_element_eV": {"r²SCAN": 1.76, "PBEsol": 1.82, "RPBE": 1.61}, "end_over_start_eV": {"r²SCAN": 1.68, "PBEsol": 1.72, "RPBE": 1.54}, "log10_of_the_hop's_rate_per_s": {"100 °C": {"r²SCAN": -14.5, "PBEsol": -13.9, "RPBE": -12.5, "spread": 2.0}, "400 °C": {"r²SCAN": -2.0, "PBEsol": -1.7, "RPBE": -0.9, "spread": 1.1}}, "in_r²SCAN": {"start's_distance_from_the_void_Å": 2.1, "at_the_start": {"neighbours": {"Ni": {"count": 6, "shortest_Å": 2.56, "mean_Å": 2.71}, "Ta": {"count": 6, "shortest_Å": 2.53, "mean_Å": 2.68}}, "charge_e": -1.08, "volume_Å³": 17.1, "moment_μB": 0.0}, "host_atoms_displaced_over_1_Å_at_the_start": {"Ni": 2}, "rise_in_the_cell's_pressure_on_insertion_GPa": 2.22, "estimated_change_at_a_relaxed_volume_eV": {"solution_energy": -0.1, "barrier": -0.06}, "at_the_top": {"neighbours": {"Ni": {"count": 6, "shortest_Å": 2.33, "mean_Å": 2.58}, "Ta": {"count": 6, "shortest_Å": 2.52, "mean_Å": 2.86}}, "charge_e": -0.77, "volume_Å³": 16.3, "moment_μB": 0.0}, "moving_most_across_the_top": "Ta, 2.7 Å from the guest", "at_the_end": {"neighbours": {"Ni": {"count": 6, "shortest_Å": 2.44, "mean_Å": 2.61}, "Ta": {"count": 6, "shortest_Å": 2.49, "mean_Å": 2.85}}, "charge_e": -0.77, "volume_Å³": 16.4, "moment_μB": 0.0}, "jump_Å": 2.16, "neighbours_left_behind": 5, "other_atoms_that_moved_over_1_Å": ["Ta 2.0", "Ta 1.7", "Ni 1.6"], "band": [[0.0, 0.0], [0.1, 0.22], [0.2, 0.95], [0.2, 1.51], [0.3, 1.49], [1.0, 1.71], [1.5, 1.96], [1.8, 2.1], [1.9, 2.04], [2.1, 1.85], [2.2, 1.73]], "other_bands'_tops_eV": ["2.10", "2.98 (unfinished)", "3.12 (unfinished)", "3.20 (unfinished)", "3.40 (unfinished)", "3.70 (unfinished)"], "moved_with_spin": false, "rise_in_the_cell's_pressure_from_start_to_top_GPa": 0.59}}], "run_times": ["a search for paths on the learned potential PET-MAD-S 1.6 (101 atoms): 3,429 s on 16 vCPUs (AMD EPYC).", "r²SCAN relaxations and elastic bands in our DFT code, for a guest in a void, 12 runs (101 atoms): 54 to 136 s each on one H200.", "searches for saddles and their ends with a learned potential, and not DFT, 8 runs (101 atoms): 88 to 152 s each on one shared H100.", "searches for lower electronic states, and single points in r²SCAN, PBEsol and RPBE, in our DFT code, 6 runs (100 to 101 atoms): 58 to 179 s each on one H200.", "r²SCAN relaxations and elastic bands in our DFT code, for a guest in a void, 6 runs (101 atoms): 46 to 132 s each on one H100.", "a search for paths on the learned potential PET-MAD-S 1.6, 2 runs (101 atoms): 1,542 to 2,804 s each on 4 vCPUs (AMD EPYC, Intel Xeon).", "searches for lower electronic states, and single points in r²SCAN, PBEsol and RPBE, in our DFT code, 3 runs (100 to 101 atoms): 60 to 195 s each on one H100.", "r²SCAN relaxation of an element's crystal in our DFT code (2 atoms): 12 s on 8 vCPUs (AMD EPYC).", "PBEsol relaxation of an element's crystal in our DFT code (2 atoms): 9 s on 8 vCPUs (AMD EPYC).", "RPBE relaxation of an element's crystal in our DFT code (2 atoms): 8 s on 8 vCPUs (AMD EPYC)."]}